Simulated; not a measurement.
{"formula": "LaAuO", "space_group": "P4/nmm", "property": "effective masses", "method": {"name": "r²SCAN without spin–orbit coupling or phonons, as the bare bands' conductivity masses, averaged over each edge's carriers at 300 K", "program": "The DFT code and BoltzTraP2 26.3.1", "known_error": "In our tests against HSE06 with spin–orbit coupling, r²SCAN's mean masses were 8% off for the electrons of 12 semiconductors and 13% off for the holes of nine, which were mostly too light."}, "notes": ["A carrier's mass is the harmonic mean over directions.", "The distance to the next band is the least at one k-point, among the states within 0.1 eV of the edge.", "Spin–orbit coupling on its heavy atoms can change the masses markedly."], "caution": "The crystal's structure or ground state is in some doubt; see the notes after the results.", "structure": {"origin_choice": 2, "cell": {"a": 4.05, "c": 7.562}, "sites": [["La", "2c", 0.25, 0.25, 0.1633], ["Au", "2c", 0.25, 0.25, 0.587], ["O", "2a", 0.75, 0.25, 0]], "relaxed_in": "r²SCAN", "starting_structure": "a calculated one, made by putting other elements into a structure from the Materials Project or the Crystallography Open Database and relaxing it with the learned potential PET-OMat"}, "values": {"electron_mass_mₑ": 0.28, "electron_masses_by_direction_mₑ": {"in the ab plane": 0.19, "along c": 18}, "electron_density_of_states_mass_mₑ": 1.4, "effective_density_of_conduction_states_at_300_K_per_cm3": 4.4e+19, "conduction_bottom_at": "M", "distance_to_the_next_conduction_band_eV": 0.0, "hole_mass_mₑ": 0.64, "hole_masses_by_direction_mₑ": {"in the ab plane": 2.4, "along c": 0.26}, "hole_density_of_states_mass_mₑ": 1.3, "effective_density_of_valence_states_at_300_K_per_cm3": 3.8e+19, "valence_top_at": "Γ", "distance_to_the_next_valence_band_eV": 2.1}, "ground_state": {"method": "r²SCAN", "program": "dft", "energy_above_hull_meV_per_atom": 0, "magnetic_order": "none"}, "notes_on_the_results": {"notes": ["Two bands meet at the conduction bottom, to within 5 meV.", "The remaining notes are on the crystal's structure and ground state.", "In r²SCAN, a gap as narrow as this crystal's is often half the real one, or less."]}, "run_times": {"this_property": ["r²SCAN single point with band energies, 5 runs (6 atoms, 192 k-points): from 6 s (bands at 1 k-point) to 12 s (bands at 243 k-points) on 4 vCPUs (AMD EPYC), summing to 51 s.", "r²SCAN single point with band energies, 2 runs (6 atoms, 192 k-points, bands at 320 k-points): 10 s each on 16 vCPUs (AMD EPYC).", "BoltzTraP2, band interpolation and Boltzmann transport (6 atoms, 3 bands, 689 irreducible k-points): 35 s on 4 vCPUs (AMD EPYC).", "Together these used 11 vCPU-minutes."]}}